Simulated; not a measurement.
{"formula": "TlSbTeSe", "space_group": "R3m", "property": "effective masses", "method": {"name": "r²SCAN+rVV10 without spin–orbit coupling or phonons, as the bare bands' conductivity masses, averaged over each edge's carriers at 300 K", "program": "The DFT code and BoltzTraP2 26.3.1", "known_error": "In our tests on two lead chalcogenides, of whose gaps spin–orbit coupling takes much, masses without it were about four times the measured ones or more."}, "notes": ["A carrier's mass is the harmonic mean over directions.", "The distance to the next band is the least at one k-point, among the states within 0.1 eV of the edge.", "A density-of-states mass gives the effective density of states at 300 K, and can lie under the conductivity mass where a band isn't parabolic.", "The remaining notes are on the crystal's structure and ground state.", "Without spin–orbit coupling, a narrow gap in r²SCAN+rVV10 of a compound of Sb, Te, Hg or Tl can be too wide as well as too narrow.", "With spin–orbit coupling a gap in r²SCAN+rVV10 is usually too narrow, so it needn't be nearer the real one than the gap without."], "caution": "Some of these results are doubtful; see the notes after them.", "values": {"electron_mass_mₑ": 0.12, "electron_masses_by_direction_mₑ": {"in the ab plane": 0.13, "along c": 0.1}, "electron_density_of_states_mass_mₑ": 0.11, "effective_density_of_conduction_states_at_300_K_per_cm3": 8.5e+17, "conduction_bottom_at": "Γ", "distance_to_the_next_conduction_band_eV": 0.81, "hole_mass_mₑ": 0.14, "hole_masses_by_direction_mₑ": {"in the ab plane": 0.15, "along c": 0.11}, "hole_density_of_states_mass_mₑ": 0.12, "effective_density_of_valence_states_at_300_K_per_cm3": 1e+18, "valence_top_at": "Γ", "distance_to_the_next_valence_band_eV": 1.48}, "structure": {"cell": {"a": 4.296, "c": 23.159}, "sites": [["Tl", "3a", 0, 0, 0], ["Sb", "3a", 0, 0, 0.4853], ["Te", "3a", 0, 0, 0.2274], ["Se", "3a", 0, 0, 0.75]], "relaxed_in": "r²SCAN+rVV10", "starting_structure": "a calculated one from the Open Quantum Materials Database"}, "ground_state": {"method": "r²SCAN+rVV10", "program": "dft", "energy_above_hull_meV_per_atom": 5, "magnetic_order": "none"}, "notes_on_the_results": {"notes": ["Spin–orbit coupling, which is left out, takes much of HSE06's gap, so the real masses may be far from these, and even several times lighter.", "Spin–orbit coupling may invert these bands, which would make these masses false."]}, "run_times": {"this_property": ["r²SCAN+rVV10 single point with band energies, 4 runs (4 atoms, 196 k-points): from 13 s (bands at 58 k-points) to 25 s (bands at 206 k-points) on 4 vCPUs (Intel Xeon), summing to 75 s.", "r²SCAN+rVV10 single point with band energies, 2 runs (4 atoms, 196 k-points, bands at 320 k-points): 10 to 15 s each on 16 vCPUs (Intel Xeon).", "BoltzTraP2, band interpolation and Boltzmann transport (4 atoms, 2 bands, 492 irreducible k-points): 34 s on 4 vCPUs (AMD EPYC).", "Together these used 14 vCPU-minutes."]}}